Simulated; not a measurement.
{"formula": "NaTl2HoI6", "space_group": "R3", "property": "effective masses", "method": {"name": "r²SCAN+rVV10 without spin–orbit coupling or phonons, as the bare bands' conductivity masses, averaged over each edge's carriers at 300 K", "program": "Our DFT code and BoltzTraP2 26.3.1", "known_error": "Without spin–orbit coupling, masses in compounds of Tl, Pb, Bi, Po or At can be far off, and in our tests on two lead chalcogenides were about four times the measured ones or more."}, "notes": ["A carrier's mass is the harmonic mean over directions.", "The distance to the next band is the least at one k-point, among the states within 0.1 eV of the edge.", "Spin–orbit coupling on its heavy atoms can change the masses markedly.", "Real 4f levels, which are left out, can lie within the gap, and then take the place of a band edge.", "Coordinates of k are in the reciprocal axes of the conventional cell.", "The remaining notes are on the crystal's structure and ground state.", "Ho is calculated as trivalent, with its 4f electrons held in the core, so their moment and levels are left out. Its PAW file is pslibrary's, regenerated with an added f projector that was set by agreement with VASP.", "The gap in r²SCAN+rVV10 is usually too narrow, but the 4f levels that are left out, above all Pr's and Tb's, can really lie inside a wide gap, and make the real one narrower still.", "With spin–orbit coupling a gap in r²SCAN+rVV10 is usually too narrow, so it needn't be nearer the real one than the gap without.", "The ground state's values with spin–orbit coupling are our DFT code's without it, plus the changes that VASP finds in r²SCAN, since our DFT code can't add it with our PAW files that hold 4f electrons in the core."], "caution": "The crystal's structure or ground state is in some doubt; see the notes after the results.", "structure": {"cell": {"a": 8.362, "c": 20.437}, "sites": [["Na", "3a", 0, 0, 0], ["Tl", "3a", 0, 0, 0.2102], ["Tl", "3a", 0, 0, 0.7194], ["Ho", "3a", 0, 0, 0.5045], ["I", "9b", 0.0205, 0.6126, 0.2584], ["I", "9b", 0.0759, 0.3396, 0.0905]], "relaxed_in": "r²SCAN+rVV10", "starting_structure": "a calculated one from the Alexandria database"}, "values": {"electron_mass_mₑ": 1.8, "electron_masses_by_direction_mₑ": {"in the ab plane": 2.5, "along c": 1.2}, "electron_density_of_states_mass_mₑ": 4.2, "effective_density_of_conduction_states_at_300_K_per_cm3": 2.2e+20, "conduction_bottom_at": "zone-boundary point k = (0.5, 0, 0.5)", "distance_to_the_next_conduction_band_eV": 0.0, "hole_mass_mₑ": 1.7, "hole_masses_by_direction_mₑ": {"in the ab plane": 1.5, "along c": 2.6}, "hole_density_of_states_mass_mₑ": 4.7, "effective_density_of_valence_states_at_300_K_per_cm3": 2.5e+20, "valence_top_at": "near k = (0.29, −0.2, 0.17)", "distance_to_the_next_valence_band_eV": 0.08}, "ground_state": {"method": "r²SCAN+rVV10", "program": "our DFT code", "energy_above_hull_meV_per_atom": 27, "magnetic_order_without_4f_moments": "none"}, "notes_on_the_results": {"notes": ["The remaining notes are on the crystal's structure and ground state.", "The ground state's band edges weren't searched for again with spin–orbit coupling, so its gap with that may be too wide."]}, "run_times": {"this_property": ["Our DFT code, r²SCAN+rVV10 single point with band energies, 2 runs (10 atoms, 3×3×3 k-mesh): 15 s (bands at 1 k-point) and 37 s (bands at 23 k-points) on 4 vCPUs (Intel Xeon).", "Our DFT code, r²SCAN+rVV10 single point with band energies, 4 runs (10 atoms, 3×3×3 k-mesh): from 27 s (bands at 263 k-points) to 56 s (bands at 320 k-points) on 16 vCPUs (Intel Xeon), summing to 2.8 min.", "BoltzTraP2, band interpolation and Boltzmann transport (10 atoms, 8 bands, 435 irreducible k-points): 4 s on 4 vCPUs (AMD EPYC).", "Together these used 48 vCPU-minutes."]}}